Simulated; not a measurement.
{"formula": "PbLaO2Cl", "space_group": "P2_1/m", "property": "electric field gradients and quadrupole couplings", "method": {"name": "r²SCAN", "program": "dft", "known_error": "In our tests on 74 crystals, 83 quadrupole couplings of various elements lay typically 10% from the measured ones, and within 25% four times in five, though small ones can be far off."}, "notes": ["The gradients are for atoms at rest. Vzz is the tensor's principal value of largest size. A coupling is the size of eQVzz/h, for the isotope's tabulated quadrupole moment Q (Stone, IAEA, INDC(NDS)-0833, 2021). A site's number counts its element's sites in the structure's order.", "Spin–orbit coupling is left out, which can move the gradients at and beside Pb. In our tests it moved some heavy elements' by next to nothing, and Bi's in Bi₂Se₃ by over half.", "We haven't compared a gradient at Pb with measurement, so the known error doesn't cover it.", "The remaining notes are on the crystal's structure and ground state.", "The gap in r²SCAN is typically 20 to 30% too narrow, by our tests.", "With spin–orbit coupling a gap in r²SCAN is usually too narrow, so it needn't be nearer the real one than the gap without."], "structure": {"cell": {"a": 6.971, "b": 4.098, "c": 8.363, "beta": 108}, "sites": [["Pb", "2e", 0.1815, 0.25, 0.4316], ["La", "2e", 0.1672, 0.25, 0.9083], ["O", "2e", 0.0071, 0.25, 0.1228], ["O", "2e", 0.9976, 0.25, 0.6196], ["Cl", "2e", 0.5585, 0.25, 0.1959]], "relaxed_in": "r²SCAN", "starting_structure": "a calculated one from the Alexandria database"}, "values": {"sites": {"Pb": {"Vzz_1e21_V_per_m2": -22.9, "asymmetry": 0.64}, "La": {"Vzz_1e21_V_per_m2": 7.15, "asymmetry": 0.39, "isotope": "139La", "quadrupole_coupling_size_MHz": 35.6, "highest_NQR_line_MHz": 7.51}, "O1": {"Vzz_1e21_V_per_m2": 2.9, "asymmetry": 0.18, "isotope": "17O", "quadrupole_coupling_size_MHz": 1.8, "highest_NQR_line_MHz": 0.536}, "O2": {"Vzz_1e21_V_per_m2": -3.71, "asymmetry": 0.16, "isotope": "17O", "quadrupole_coupling_size_MHz": 2.29, "highest_NQR_line_MHz": 0.685}, "Cl": {"Vzz_1e21_V_per_m2": -0.56, "asymmetry": 0.24, "Vzz_axis": "at 66° to its shortest bond (to La)", "isotope": "35Cl", "quadrupole_coupling_size_MHz": 1.1, "highest_NQR_line_MHz": 0.556}}}, "ground_state": {"method": "r²SCAN", "program": "dft", "energy_above_hull_meV_per_atom": 24, "magnetic_order": "none"}, "notes_on_the_results": {"notes": ["By Löwdin's projections, Cl's p orbital along the axis of Vzz holds 1.85 electrons, and the two across it 1.83 each on average. These counts move charge from anions to cations, so they compare only between sites with like neighbours, and to about 0.03 electron. In our tests an imbalance of under 0.2 electron followed the gradient poorly."]}, "run_times": {"this_property": ["r²SCAN single point with electric field gradients (10 atoms, 168 k-points): 30 s on 4 vCPUs (Intel Xeon).", "r²SCAN single point (10 atoms, 168 k-points): 39 s on 4 vCPUs (Intel Xeon).", "Together these used 4.6 vCPU-minutes."]}}